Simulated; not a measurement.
{"what": "Modifying a surface, as before an etch: added H, on bare Pt(111)", "coverage": "9 H atoms in the cell, which is 11.2 per nm², or 3/4 for each (1×1) cell of the unreconstructed face", "series": "The coverage changes, through 1, 3, 4, 6, 9, 12, 18 and 24 in the cell.", "method": "Plane-wave PAW DFT in our DFT code, with a smooth cutoff centred on 570 eV, a shifted 4×4 mesh, a dipole correction, and Gaussian smearing of 0.2 eV, extrapolated to zero. Slabs and gases were relaxed in r²SCAN+rVV10. RPBE and rev-vdW-DF2 are single points on the r²SCAN+rVV10 structures and lattice, and of those only rev-vdW-DF2 has dispersion. The cell keeps the untreated lattice, so a modified layer can be strained. Energies have no zero-point, thermal or spin–orbit terms, and none is a barrier. Each slab's energy had a search for lower electronic states, spin-polarised ones included. Each gas is the lowest of a few shapes, in each functional's own lowest spin, which needn't be the measured ground state.", "starting_surface": "Pt₆₀, over 80.1 Å². The slab was cut from the bulk crystal, with 5 atomic layers. The lowest 2 are held at the bulk's places.", "search": "Basin hopping with short anneals, on the learned potentials PET-MAD-XS and PET-MAD-S (1.6), which have no spin, tried 12,413 structures, with the added atoms on the surface, in its bonds and beneath it. The lowest structures at a lower coverage (repeated at other sites) were also tried here, first on a learned potential. The structure shown was missed by this coverage's own search, and made by repeating a lower coverage's changes at other sites. The surface's own atoms could move, but none was added or lost. A structure didn't count if a molecule had come off (but for a hydride that hydrogen bonds hold), if two like added atoms had bonded, if one lay among the held atoms, or if it stood over 6 Å above the starting top. DFT calculated 17 of them and relaxed 11, with PET-MAD-S choosing the optimiser's steps. The lowest in this cell needn't be the real surface's form, nor one that it can reach.", "known_errors": "This kind's check against measurements passed for structures, and missed for energies and levels. In r²SCAN+rVV10, 25 bond lengths of adatoms on metals, Si and Ge were off by a mean 1.3% (0.03 Å), and the commonest site was right in all 30 layers, though for I on Ni(100) the lowest structure was a rebuilt one, and not the measured overlayer. It overbound H, O, Cl and I on metals by a mean 12% of the bond to the free atom (0.41 eV in 14 cases, against a mark of 8%), and by 28% in the four with a halogen. On those 14, rev-vdW-DF2 erred by 12% and RPBE by 5%. They take the lowest calculated coverage, which can be below the measured one. In r²SCAN+rVV10, eight changes of a work function, ionisation energy or electron affinity were off by a mean 38% (0.51 eV, against a mark of 25%), and 11 of 12 measured signs were right. The largest error was 87% (2.6 eV), for O on diamond, where the search found a rebuilt layer that the real surface needn't have. Against nine measured enthalpies of reactions among main-group gases, the bare electronic energies were off by a mean 2% (0.16 eV) in r²SCAN+rVV10, 8% in RPBE, 5% in rev-vdW-DF2 and 2% in HSE06. Against four of tungsten's fluorides, which also lack spin–orbit coupling, r²SCAN+rVV10 overbound by a mean 7% (0.9 eV). Removal energies haven't been checked against measurements, and aren't etch rates. They can jump by several eV between coverages, with how well the hole heals. Of about 1,600 whose remaining atoms another calculation also reached, a fifth were over 10% lower with the rest in its lowest known form. RPBE's removal energies can be far below the others'. In one test each on Si, TiN and HfO₂, relaxing the slabs in RPBE at its own volume raised them by 1, 5 and 19% (up to 0.65 eV), which closed under a fifth of that difference. A second search, twice as hard and from another seed, ended over 0.05 eV a cell above or below the first in 3 of 78 plain overlayers, and in 33 of 76 rebuilt layers. Those 33 differed by a median 3% of the mean reaction energy (0.04 eV), and four by over 10%. On the same structures and one k-point, VASP differed from our DFT code by a mean 0.7% in both 173 reaction energies (0.01 eV) and 100 removal energies (0.03 eV).", "doubts": ["Some of these results are doubtful; see the notes after them."], "lowest_structure_in_r²SCAN+rVV10": "The added atoms lie on the surface, and break none of its back bonds.", "reaction_energies_eV (negative is downhill)": [{"reaction": "1/2 H₂(g) → H(surface)", "mean_from_the_starting_surface": {"r²SCAN+rVV10": -0.55, "RPBE": -0.33, "rev-vdW-DF2": -0.45}, "methods_on_its_sign": "they agree", "mean_from_6_to_9_in_the_cell": {"r²SCAN+rVV10": -0.52, "RPBE": -0.27, "rev-vdW-DF2": -0.41}}, {"reaction": "H(g) → H(surface)", "mean_from_the_starting_surface": {"r²SCAN+rVV10": -2.89, "RPBE": -2.62, "rev-vdW-DF2": -2.88}, "methods_on_its_sign": "they agree"}], "taking_off_an_atom": {"about": "The energy to take one atom of the surface into the gas, alone or with ligands from within 5 Å. PET-MAD-S ranked up to 12 unlike atoms that have enough within that reach, mostly with only their own and the nearest others, and DFT relaxed what the easiest of those left behind. That had no further search, so each value is an upper bound on its reaction's energy in this cell. A lone atom was taken from a modified site. Bonds and moves are net changes, since a like atom can drop into the hole. Only these products were tried.", "from_this_surface": [{"leaves_as": "PtH(g)", "its_unpaired_electrons_in_r²SCAN+rVV10": 1, "energy_eV": {"r²SCAN+rVV10": 6.35, "RPBE": 4.74, "rev-vdW-DF2": 5.96}, "methods_on_the_sign": "they agree", "bonds_cut": {"Pt–Pt": 9}, "its_ligands": "It had 1 of its 1 ligand already.", "atoms_tried": 2, "largest_move_of_the_rest_Å": 0.31, "with_the_rest_in_its_lowest_known_form": {"about": "Another calculation reached a lower structure of the remaining atoms, by taking PtH off the surface with added H (9 in the cell), in another structure of that surface. Getting there from this one may take several hops, which weren't calculated.", "energy_eV": {"r²SCAN+rVV10": 6.09, "RPBE": 4.6, "rev-vdW-DF2": 5.75}}}], "from_the_starting_surface": [{"leaves_as": "Pt(g)", "its_unpaired_electrons_in_r²SCAN+rVV10": 2, "energy_eV": {"r²SCAN+rVV10": 7.4, "RPBE": 5.82, "rev-vdW-DF2": 7.03}, "methods_on_the_sign": "they agree", "bonds_cut": {"Pt–Pt": 9}, "atoms_tried": 1, "largest_move_of_the_rest_Å": 0.11, "doubts": ["Some of these results are doubtful; see the notes after them."], "notes_on_the_results": {"doubts": ["It's magnetic in r²SCAN+rVV10 (11.0 μB over all atoms) but hardly or not at all in RPBE, so that may be r²SCAN's known excess of magnetism."]}}]}, "the_modified_layer": {"about": "All in r²SCAN+rVV10, as means over each group. For the surface's own atoms, two numbers are the values before and after the modification. Bonds are judged by distance. A back bond joins two of the starting surface's atoms, other than H and terminal groups, and counts as broken once it's 25% longer or another atom has gone into it. ICOHP (more negative for a stronger covalent bond, and not a bond energy) and the bond order ICOBI come from our DFT code's own, still provisional projection, and compare only between bonds of the same elements. Bader's charges are left out where their basins are in doubt. Löwdin's depend on the projection, and show only trends.", "added_atoms": [{"atoms": "9 H, bonded to 1 Pt", "height_over_those_Å": 1.54, "Bader_charge_e": 0.03, "Löwdin_charge_e": -0.04, "H–Pt": {"length_Å": 1.543, "ICOHP_eV": -3.85, "ICOBI": 0.64}}], "lowest_and_highest_added_atom_over_the_starting_top_Å": [1.66, 1.66], "mean_distance_to_the_nearest_like_added_atom_Å": {"H": 2.77}, "the_surface's_atoms": [{"atoms": "9 Pt, bonded to 1 H of the added atoms", "rise_Å": 0.12, "Bader_charge_e": [-0.05, 0.01], "change_of_Löwdin_charge_e": 0.14, "size_of_the_Hirshfeld_moment_μB": [0.18, 0], "back_bonds_an_atom": {"before": 9.0, "kept": 9.0}, "kept_back_bonds": {"to": "Pt", "length_Å": [2.782, 2.802], "ICOHP_eV": [-1.08, -0.99], "ICOBI": [0.184, 0.153]}}], "broken_back_bonds_in_the_cell": 0, "the_cell's_net_and_summed_absolute_moments_μB": {"before": [14.55, 14.5]}}, "levels_eV": {"work_function_before_and_after": {"r²SCAN+rVV10": [5.79, 5.26], "RPBE": [5.5, 5.01], "rev-vdW-DF2": [5.93, 5.32]}, "its_change": {"r²SCAN+rVV10": -0.53, "RPBE": -0.49, "rev-vdW-DF2": -0.61}}, "other_structures": {"others_that_r²SCAN+rVV10_relaxed_to_within_0.01_to_0.2_eV_a_cell": 0, "some_with_other_sites_or_bonds (which needn't be the next lowest)": [{"r²SCAN+rVV10_energy_above_this_one_eV_a_cell": 0.43, "added_atoms": "4 H bonded to 1 Pt; 4 H bonded to 3 Pt, in an fcc hollow; 1 H bonded to 2 Pt. Broken bonds of the surface's own: 0."}, {"r²SCAN+rVV10_energy_above_this_one_eV_a_cell": 0.44, "added_atoms": "8 H bonded to 3 Pt, in an fcc hollow; 1 H bonded to 1 Pt. Broken bonds of the surface's own: 0."}, {"r²SCAN+rVV10_energy_above_this_one_eV_a_cell": 1.1, "added_atoms": "9 H bonded to 3 Pt. Broken bonds of the surface's own: 12. New ones: 12."}]}, "structure": {"about": "Relaxed in r²SCAN+rVV10, in Cartesian Å, and without its 36 deepest atoms.", "cell": [[9.615, 0.0, 0.0], [-4.807, 8.327, 0.0], [0.0, 0.0, 29.0]], "added": ["H 1.60 0.00 12.71", "H -0.80 6.94 12.71", "H -0.80 1.39 12.71", "H 6.41 2.78 12.71", "H 4.01 4.16 12.71", "H 1.60 5.55 12.71", "H -3.20 5.55 12.71", "H 1.60 8.33 12.71", "H 1.60 2.77 12.71"], "others": ["Pt -3.21 8.32 11.17", "Pt 8.81 1.39 11.17", "Pt -0.80 6.94 11.17", "Pt 6.41 2.77 11.17", "Pt 6.41 5.55 11.17", "Pt 4.01 4.16 11.17", "Pt 1.60 5.55 11.17", "Pt 1.60 8.32 11.17", "Pt 1.60 2.77 11.17", "Pt -0.80 4.16 11.06", "Pt 4.01 6.94 11.06", "Pt 4.01 1.38 11.06", "Pt -1.60 8.32 8.81", "Pt -4.00 6.94 8.81", "Pt 8.01 2.77 8.81", "Pt 3.20 8.33 8.81", "Pt 5.61 1.39 8.81", "Pt 3.20 5.55 8.81", "Pt -1.60 5.55 8.81", "Pt 0.80 4.16 8.81", "Pt 3.20 2.78 8.81", "Pt 0.80 1.39 8.80", "Pt 0.80 6.94 8.80", "Pt 5.61 4.16 8.80"]}, "second_code": {"method": "r²SCAN+rVV10 single points on the same structures, in our DFT code and in VASP (600 eV), in eV. Both use one k-point, so they compare the codes and aren't converged values.", "1/2 H₂(g) → H(surface)": {"our DFT code": -0.58, "VASP": -0.57}}, "notes_on_the_results": {"doubts": ["Of the starting surface: It's magnetic in r²SCAN+rVV10 (14.5 μB over all atoms) but hardly or not at all in RPBE, so that may be r²SCAN's known excess of magnetism."]}, "run_times": ["r²SCAN+rVV10 relaxation of the starting surface in our DFT code, with other functionals' single points (60 atoms): 2,117 s on 16 vCPUs (AMD EPYC).", "r²SCAN+rVV10 relaxations of a gas in our DFT code, with other functionals' single points, 4 runs (1 to 2 atoms): 29 to 1,195 s each on 8 vCPUs (AMD EPYC).", "relaxations with the treatment undone, on the learned potential PET-MAD-S (1.6): 19 s on 32 vCPUs (Intel Xeon 6975P-C).", "r²SCAN+rVV10 relaxations of the surfaces that products leave behind, in our DFT code, with other functionals' single points, 2 runs (59 to 67 atoms): 1,170 to 1,282 s each on 32 vCPUs (AMD EPYC, Intel Xeon 6975P-C).", "basin hopping on the learned potentials PET-MAD-XS and PET-MAD-S (1.6), 2 runs (69 atoms): 810 to 1,213 s each on 16 vCPUs (AMD EPYC, Intel Xeon).", "r²SCAN+rVV10 relaxations of a coverage's candidates in our DFT code, with other functionals' single points, 2 runs (69 atoms): 2,221 to 8,418 s each on 32 vCPUs (AMD EPYC, AMD EPYC 9755).", "relaxations with a learned potential, and not DFT (69 atoms): 1 s on one shared H100.", "a look for atoms to remove, on the learned potential PET-MAD-S (1.6): 16 s on 32 vCPUs (AMD EPYC 9755).", "single point with r²SCAN+rVV10 in our DFT code, 2 runs (60 to 69 atoms): 421 to 783 s each on 16 vCPUs (AMD EPYC)."]}